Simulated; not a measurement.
{"formula": "YMnGe2", "space_group": "Cmmm", "property": "relaxed structure and formation energy", "method": {"name": "r²SCAN", "program": "dft", "known_error": "On magnetic metals in our tests, it missed measured formation enthalpies by 0.08 eV per atom and volumes by 2% on average. Its competing phases and elements may have used any of our builds. Put on one zero, their energies agreed within 0.13 meV per atom in nine of ten, but about one magnetic run in fifty ended in another state."}, "notes": ["A learned potential took the relaxation's first steps, and DFT finished it. No distortion of lower symmetry was looked for, except any that an order of spins or orbitals brings, so the crystal may be unstable against one.", "The hull is built from a list of measured and predicted phases of these elements, in the same method. Most of those were relaxed by a learned potential and then loosely by DFT, which in a few left the potential's cell as it was.", "In our tests the cohesive energies of 22 transition metals missed by 0.4 eV per atom on average, and a compound carries its elements' errors in proportion.", "The states at the Fermi level are averaged over about 0.1 eV.", "A label such as Y1 counts that element's sites, in the structure's order.", "The formation energy is relative to hcp Y (ferromagnetic in r²SCAN, unlike the real metal; the moments lower that metal by about 40 meV per Y atom), antiferromagnetic δ-Mn (lower in r²SCAN than its usual form) and diamond Ge.", "r²SCAN can give a metal moments that are too large, or that the real one lacks, and can choose the wrong order."], "values": {"formation_energy_eV_per_atom": -0.595, "energy_above_hull_meV_per_atom": 34, "cohesive_energy_eV_per_atom": 4.37, "band_gap_eV": 0.0, "states_at_fermi_level_per_eV_per_atom": 0.39, "unenhanced_sommerfeld_coefficient_mJ_per_K2_per_mol_of_atoms": 0.92, "density_g_per_cm3": 6.3, "volume_Å3_per_atom": 19.05, "magnetic_order": "ferromagnetic", "kind_of_order_is_decided_in_this_method": true, "net_moment_μB_per_formula_unit": 3.55, "dimensions_of_bonding": 3, "is_polar": false, "nearest_neighbours_Å": {"Ge–Ge": 2.45, "Mn–Ge": 2.55, "Y–Ge": 2.82}, "neighbours": {"Y1": "7 Ge at 2.82 to 3.17 Å, 6 Mn (4 at 3.33 and 2 at 3.41 Å) and 4 Y at 3.63 Å", "Y2": "8 Ge at 2.95 to 3.11 Å, 4 Mn (2 at 3.35 and 2 at 3.44 Å) and 3 Y (2 at 3.63 and 1 at 3.73 Å)", "Mn1": "6 Ge (2 at 2.55, 2 at 2.60 and 2 at 2.82 Å) and 6 Y (2 at 3.41 and 4 at 3.44 Å)", "Mn2": "6 Ge (2 at 2.60, 2 at 2.65 and 2 at 2.72 Å), 2 Mn at 2.89 Å and 4 Y (2 at 3.33 and 2 at 3.35 Å)", "Ge1": "2 Mn at 2.60 Å, 2 Ge at 2.68 and 3.10 Å and 6 Y (4 at 3.08 and 2 at 3.10 Å)", "Ge2": "1 Ge at 2.51 Å, 2 Mn at 2.55 Å and 4 Y at 3.01 Å", "Ge3": "4 Mn at 2.65 Å and 5 Y (2 at 2.95, 1 at 3.08 and 2 at 3.17 Å)", "Ge4": "4 Mn at 2.60 Å and 2 Y at 2.99 Å", "Ge5": "1 Ge at 2.45 Å, 3 Mn (2 at 2.72 and 1 at 2.82 Å) and 3 Y (1 at 2.82 and 2 at 3.11 Å)"}, "lowest_mixture_of_other_formulas": [{"formula": "Y3MnGe6", "space_group": "Cmcm", "share_of_atoms": 0.5, "formation_energy_eV_per_atom": -0.669, "structure_is_from": "our own calculations"}, {"formula": "YMn2Ge2", "space_group": "I4/mmm", "share_of_atoms": 0.5, "formation_energy_eV_per_atom": -0.588, "structure_is_from": "the Materials Project"}], "energy_above_that_mixture_meV_per_atom": 34}, "structure": {"cell": {"a": 5.777, "b": 19.544, "c": 8.098}, "sites": [["Y", "4i", 0, 0.1377, 0], ["Y", "8n", 0, 0.4045, 0.2527], ["Mn", "4k", 0, 0, 0.2579], ["Mn", "8m", 0.25, 0.25, 0.2519], ["Ge", "4g", 0.268, 0, 0], ["Ge", "4h", 0.2827, 0, 0.5], ["Ge", "4i", 0, 0.2954, 0], ["Ge", "4j", 0, 0.2912, 0.5], ["Ge", "8n", 0, 0.1394, 0.3488]], "relaxed_in": "r²SCAN", "before_relaxation": {"source": "a guess, made by putting other elements into another crystal's structure, and relaxing or resizing it with learned potentials", "space_group": "Cmmm", "cell": {"a": 5.731, "b": 19.411, "c": 8.261}, "sites": [["Y", "4i", 0, 0.1366, 0], ["Y", "8n", 0, 0.4035, 0.2551], ["Mn", "4k", 0, 0, 0.2536], ["Mn", "8m", 0.25, 0.25, 0.2467], ["Ge", "4g", 0.2744, 0, 0], ["Ge", "4h", 0.279, 0, 0.5], ["Ge", "4i", 0, 0.2954, 0], ["Ge", "4j", 0, 0.2837, 0.5], ["Ge", "8n", 0, 0.1403, 0.3473]]}}, "notes_on_the_results": {"notes": ["Another structure of this formula, one built by analogy with a form of YNiGe₂, in space group Cmcm, lies 108 meV per atom above the crystal."]}, "run_times": {"relaxation_and_ground_state": ["The learned potential PET-OMat, first guess at the structure, which DFT may not use (24 atoms): 9 s on 4 vCPUs (AMD EPYC).", "r²SCAN single point (24 atoms, 24 k-points, spin-polarised): 43 s on 4 vCPUs (Intel Xeon).", "r²SCAN single point, 37 runs (spin-polarised): from 22 s (48 atoms, 12 k-points) to 4.1 min (48 atoms, 72 k-points, light settings) on 16 vCPUs (Intel Xeon), summing to 62 min.", "r²SCAN relaxation, 5 runs (spin-polarised): from 71 s (24 atoms, 120 k-points, 7 steps) to 5.8 min (48 atoms, 81 k-points, 6 steps) on 16 vCPUs (Intel Xeon), summing to 17 min.", "r²SCAN single point with band energies (24 atoms, 240 k-points, bands at 115 k-points, spin-polarised): 2.9 min on 16 vCPUs (Intel Xeon).", "Together these used 22 vCPU-hours."]}}